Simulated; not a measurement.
{"formula": "Ho(SO4)(OH)", "space_group": "P2_1/c", "property": "relaxed structure and formation energy", "method": {"name": "r²SCAN", "program": "our DFT code", "known_error": "On compounds of trivalent lanthanides with 4f in the core in our tests, it missed measured volumes by 1.5% and five formation enthalpies by 0.1 eV per atom on average. Its competing phases and elements may have used any of our builds. Put on one zero, their energies agreed within 0.13 meV per atom in nine of ten, but about one magnetic run in fifty ended in another state."}, "notes": ["A learned potential took the relaxation's first steps, and DFT finished it. No distortion of lower symmetry was looked for, except any that an order of spins or orbitals brings, so the crystal may be unstable against one.", "The hull is built from a list of measured and predicted phases of these elements, in the same method. Most of those were relaxed by a learned potential and then loosely by DFT, which in a few left the potential's cell as it was.", "A label such as Ho1 counts that element's sites, in the structure's order.", "Our list of phases has no other structure of this formula, so none was compared.", "Ho is calculated as trivalent, with its 4f electrons held in the core, so their moment and levels are left out. Its PAW file is pslibrary's, regenerated with an added f projector that was set by agreement with VASP.", "Holding 4f in the core leaves false steps in formation energy from one lanthanide to the next. In our tests against measurement, and relative to La₂O₃, the sesquioxides in plain r²SCAN are bound too weakly by 0.4 eV for each Pr, 0.25 for Nd and 0.1 for Sm, and too strongly by up to 0.1 for Tb to Er and 0.2 for Tm. Gd's and Lu's, with 4f in the valence, are 0.15 and 0.2 too weak on that scale. The steps are smaller in alloys. The energy above the hull mostly cancels these steps. A frozen 4f shell overstates the lanthanides' contraction. In our r²SCAN tests against measured cells, insulators' volumes were typically 2% too large with Pr or Nd and 1 to 2% too small with Dy to Tm, against 0.5% too large with Y, La or Lu.", "The gap in r²SCAN is usually too narrow, but the 4f levels that are left out, above all Pr's and Tb's, can really lie inside a wide gap, and make the real one narrower still."], "values": {"formation_energy_eV_per_atom": -2.31, "energy_above_hull_meV_per_atom": 0, "band_gap_eV": 6.44, "gap_is_direct": true, "least_direct_gap_eV": 6.44, "density_g_per_cm3": 5.31, "volume_Å3_per_atom": 10.87, "magnetic_order_without_4f_moments": "none", "dimensions_of_bonding": 3, "is_polar": false, "nearest_neighbours_Å": {"H–O": 0.97, "S–O": 1.46, "Ho–O": 2.23}, "neighbours": {"Ho1": "8 O (7 at 2.23 to 2.39 and 1 at 2.69 Å) [1 more O at 3.38 Å]", "Ho2": "8 O at 2.27 to 2.68 Å", "H1": "1 O at 0.97 Å, facing 1 O at 2.13 Å (O–H···O 111°)", "H2": "1 O at 0.97 Å, facing 1 O at 2.30 Å (O–H···O 164°)", "S1 and S2": "4 O at 1.46 to 1.50 Å", "O1 and O9": "1 H at 0.97 Å and 3 Ho at 2.30 to 2.37 Å", "O2, O4, O6, O7, O8 and O10": "1 S at 1.46 to 1.48 Å and 1 Ho at 2.23 to 2.31 Å", "O3": "1 S at 1.50 Å and 2 Ho at 2.39 and 2.68 Å", "O5": "1 S at 1.49 Å and 2 Ho at 2.44 and 2.69 Å"}, "shortest_distances_of_other_pairs_Å": {"Ho–Ho": 3.64}, "lowest_mixture_of_other_formulas": [{"formula": "Ho2(SO4)3", "space_group": "R-3c", "share_of_atoms": 0.398, "formation_energy_eV_per_atom": -2.338, "structure_is_from": "the Materials Project"}, {"formula": "Ho2(SO4)3·8H2O", "space_group": "C2/c", "share_of_atoms": 0.32, "formation_energy_eV_per_atom": -1.601}, {"formula": "Ho2O2(SO4)", "space_group": "C2/c", "share_of_atoms": 0.281, "formation_energy_eV_per_atom": -2.985, "structure_is_by_analogy": true}], "energy_above_that_mixture_meV_per_atom": -26}, "measured": ["Measured at 100 K: a = 7.947 Å, b = 10.881 Å, c = 10.968 Å and β = 132.59° (Zehnder et al., Inorganic Chemistry, 2011; COD 4324285). The relaxed volume is 0.3% smaller. In the measured cell, the relaxed fractional coordinates put every atom but H within 0.04 Å of its measured place, and every H within 0.13 Å. A measured place of H is often rough, above all where it was found with X-rays, which hardly see H and put it too near the atom that it is bonded to.", "Measured: volume 10.91 Å³/atom (100 K, diffraction)."], "structure": {"cell": {"a": 7.923, "b": 10.897, "c": 10.915, "beta": 132.4}, "sites": [["Ho", "4e", 0.2123, 0.4378, 0.3723], ["Ho", "4e", 0.2777, 0.5745, 0.0899], ["H", "4e", 0.0441, 0.1193, 0.38], ["H", "4e", 0.4487, 0.5869, 0.6423], ["S", "4e", 0.1341, 0.17, 0.1351], ["S", "4e", 0.4104, 0.6916, 0.8667], ["O", "4e", 0.0302, 0.5446, 0.1301], ["O", "4e", 0.0491, 0.5941, 0.4018], ["O", "4e", 0.0982, 0.2003, 0.6583], ["O", "4e", 0.124, 0.1708, 0.9956], ["O", "4e", 0.2314, 0.6276, 0.8518], ["O", "4e", 0.3176, 0.74, 0.7051], ["O", "4e", 0.3561, 0.1237, 0.2842], ["O", "4e", 0.4053, 0.1049, 0.5727], ["O", "4e", 0.4855, 0.0117, 0.8573], ["O", "4e", 0.4971, 0.7057, 0.4831]], "relaxed_in": "r²SCAN", "before_relaxation": {"source": "a measured one from the Crystallography Open Database", "space_group": "P2_1/c", "cell": {"a": 7.947, "b": 10.881, "c": 10.968, "beta": 132.59}, "sites": [["Ho", "4e", 0.2105, 0.4379, 0.3718], ["Ho", "4e", 0.2774, 0.5759, 0.0897], ["H", "4e", 0.033, 0.112, 0.379], ["H", "4e", 0.464, 0.581, 0.644], ["S", "4e", 0.1339, 0.1712, 0.1343], ["S", "4e", 0.4083, 0.6902, 0.8655], ["O", "4e", 0.0291, 0.5468, 0.1297], ["O", "4e", 0.0477, 0.594, 0.4026], ["O", "4e", 0.0944, 0.1993, 0.6555], ["O", "4e", 0.1249, 0.1721, 0.996], ["O", "4e", 0.2288, 0.6262, 0.8497], ["O", "4e", 0.3176, 0.7366, 0.704], ["O", "4e", 0.3557, 0.1271, 0.284], ["O", "4e", 0.4066, 0.1041, 0.5706], ["O", "4e", 0.4861, 0.0131, 0.8572], ["O", "4e", 0.4918, 0.7059, 0.4793]]}}, "notes_on_the_results": {"notes": ["Through its 8 O, each Ho shares a face with 1 Ho, edges with 2 Ho, and corners with 1 Ho and 5 S. Through its 4 O, each S shares corners with 5 Ho.", "The formation energy is relative to hcp Ho (taken without spin, though weak 5d moments would lower that metal by about 20 meV per atom in r²SCAN with 4f frozen), H₂ molecules, orthorhombic S₈ and O₂ molecules.", "The relaxed crystal is itself among the listed phases, one from the Materials Project, and the Materials Project or the COD lists a sample in its space group.", "No moments survive from a start with parallel spins.", "The band gap is direct, at Γ."]}, "run_times": {"relaxation_and_ground_state": ["The learned potential PET-OMat, first guess at the structure, which DFT may not use (64 atoms): 18 s on 4 vCPUs (AMD EPYC).", "Our DFT code, r²SCAN single point, 2 runs (64 atoms): 18 s (16 k-points, spin-polarised) and 23 s (60 k-points) on 16 vCPUs (AMD EPYC).", "Our DFT code, r²SCAN relaxation (64 atoms, 16 k-points, 7 steps): 22 s on 16 vCPUs (AMD EPYC).", "Our DFT code, r²SCAN single point with band energies, 2 runs (64 atoms, 16 k-points): 14 s (bands at 5 k-points) and 50 s (bands at 68 k-points) on 16 vCPUs (AMD EPYC).", "Together these used 35 vCPU-minutes."]}}